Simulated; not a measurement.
{"formula": "CuIn2PS2", "space_group": "I-4m2", "property": "point defect", "of": {"defect": "S vacancy"}, "method": {"name": "DD-RSH-CAM supercell at one k-point, with the atoms held where r²SCAN left them after a search in PBEsol, and corrected for its size", "program": "VASP 6.6.1, with our DFT code for the band gap and the permittivities, and pydefect 0.10.1 for the correction", "known_error": "Seven anion vacancies' levels were 0.2 eV from measured ones on average."}, "notes": ["Those differ slightly, which adds to the error of any difference between the runs, and can by itself fail a check.", "The remaining notes are on the crystal's structure and ground state.", "r²SCAN puts Cu's and Ag's filled d levels too high, so such a compound's gap is typically 0.6 to 1.1 eV too narrow, and can close."], "caution": "Some of these results are doubtful; see the notes after them.", "values": {"host_band_gap_eV": 1.35, "stable_charges": [0], "transition_levels": []}, "structure": {"cell": {"a": 4.039, "c": 16.707}, "sites": [["Cu", "2a", 0, 0, 0], ["In", "4e", 0, 0, 0.3409], ["P", "2c", 0, 0.5, 0.25], ["S", "4f", 0, 0.5, 0.5699]], "relaxed_in": "r²SCAN", "starting_structure": "a calculated one, made by putting other elements into a structure from the Materials Project or the Crystallography Open Database and relaxing it with the learned potential PET-OMat"}, "ground_state": {"method": "r²SCAN", "program": "our DFT code", "energy_above_hull_meV_per_atom": 16, "magnetic_order": "none"}, "notes_on_the_results": {"notes": ["Charges from +2 to −2 were calculated, in a supercell of 54 atoms whose images lie 12.0 Å apart. There, at one mean-value k-point, away from Γ, VASP relaxed twelve defect structures with PBEsol, and then, with r²SCAN, the best at each charge that the defect held. A relaxation stops, often at its first step in the second functional, once it is predicted to gain under 4 meV more in the first or 8 meV in the second, and that gain is counted. One that runs out of steps may have up to 50 meV left. The size correction (after Kumagai and Oba) uses a static permittivity of 11.1 to 11.8 by axis, from our DFT code's perturbation theory with r²SCAN. That functional gives this crystal a direct gap of only 0.22 eV, so the permittivity is a rough one, from a coarse k-mesh that avoids the points of high symmetry.", "VASP then ran DD-RSH-CAM on three of the defect's structures and on the perfect cell, with the atoms held. Those are the states that were stable in r²SCAN or might become so, and the hybrid hasn't tested any other charge. The valence-band top is the perfect cell's highest level, moved by r²SCAN's step from its k-point to the true top, and the gap of 1.4 eV is DD-RSH-CAM's by our DFT code. DD-RSH-CAM's share of exact exchange falls from 100% at short range to 10% at long range, which is the inverse of the crystal's electronic permittivity, and is half way between at 0.4 Å. In our tests DD-RSH-CAM gives Cu₂O its measured gap, but makes those of CuCl, CuBr and CuI 0.5 to 0.8 eV too wide.", "The defect is neutral at every Fermi level, with no level found in the gap. No positive state was found to be stable in the gap. No negative state was found to be stable in the gap (though the crossing (0/−1) lies only 0.02 eV inside the conduction band).", "Counting from the valence-band top, the study from r²SCAN's energies, in HSE06's gap of 1.0 eV, has (0/−1) not settled.", "At a charge of 0, its 2 nearest Cu (at first 2.33 Å away) move about 0.6 Å outwards, and its 2 nearest In (at first 2.51 Å away) move about 0.45 Å inwards."]}, "run_times": {"this_property": ["Our DFT code, r²SCAN DFPT permittivity and Born charges with their ground state (6 atoms, 400 k-points, 11×11×11 k-mesh for the density and further k-points of its own for the field's response): 72 s on 4 vCPUs (Intel Xeon 6975P-C).", "Our DFT code, RPA@r²SCAN dielectric matrix at one q-point with its ground state (6 atoms, 9 k-points, 1,223 empty bands, 150 eV screening cutoff): 21 s on 16 vCPUs (Intel Xeon).", "Our DFT code, DD-RSH-CAM single point (6 atoms, 147 k-points): 29 s on 16 vCPUs (AMD EPYC).", "Our DFT code, DD-RSH-CAM's screened stand-in single point with band energies (6 atoms, 147 k-points, bands at 1 k-point): 38 s on 16 vCPUs (AMD EPYC).", "Our DFT code, r²SCAN single point (6 atoms, 64 k-points): 7 s on 4 vCPUs (AMD EPYC).", "Our DFT code, HSE06 single point with band energies, 2 runs (6 atoms, 147 k-points): 39 s (bands at 1 k-point) and 53 s (bands at 3 k-points) on 16 vCPUs (AMD EPYC).", "Our DFT code, HSE06 single point (6 atoms, 147 k-points): 48 s on 16 vCPUs (Intel Xeon).", "Our DFT code, r²SCAN single point with band energies (6 atoms, 147 k-points, bands at 4 k-points): 7 s on 4 vCPUs (AMD EPYC).", "Our DFT code, r²SCAN DFPT permittivity and Born charges with their ground state (6 atoms, 64 k-points): 2.6 min on 4 vCPUs (AMD EPYC).", "Our DFT code, r²SCAN DFPT Γ-point phonons with their ground state (6 atoms, 64 k-points): 11 min on 4 vCPUs (AMD EPYC).", "pydefect, finite-size charge corrections, 13 runs: 2 to 3 s each on 4 vCPUs, summing to 33 s.", "Its runs, timed or not, include those on the perfect crystal, and the semilocal search for the defect's structures."]}}